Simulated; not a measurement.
{"formula": "MgCdSn2P4", "space_group": "I-4", "property": "Raman spectrum", "method": {"name": "harmonic modes at Γ, from force constants by displacements in r²SCAN+rVV10, and Born charges and Raman tensors by perturbation theory in r²SCAN, with Placzek's formula for a powder's areas at 532 nm and 300 K, off resonance", "program": "The DFT code, with our own scripts for the modes, their symmetries and their areas", "known_error": "In our tests on 40 insulators, half of 110 measured Raman lines were met within 1.4%, and nine in ten within 7%; the line of largest area was the one that is measured strongest in 8 of 10 crystals (whose spectra we took from memory), and no efficiency was set against a measured one."}, "notes": ["Strongest means of largest area. Widths aren't calculated, and a narrow line may stand taller.", "Only a few kinds of bond are examined in naming a mode's motion, so it may also stretch others.", "The values leave out spin–orbit coupling.", "The remaining notes are on the crystal's structure and ground state.", "The gap in r²SCAN+rVV10 is typically 20 to 30% too narrow, by our tests."], "caution": "Some of these results are doubtful; see the notes after them.", "structure": {"cell": {"a": 5.898, "c": 11.496}, "sites": [["Mg", "2a", 0, 0, 0], ["Cd", "2c", 0, 0.5, 0.25], ["Sn", "2b", 0, 0, 0.5], ["Sn", "2d", 0, 0.5, 0.75], ["P", "8g", 0.2447, 0.2529, 0.6236]], "relaxed_in": "r²SCAN+rVV10", "starting_structure": "a calculated one from the Open Quantum Materials Database"}, "values": {"lines_allowed_by_symmetry": 15, "strongest_line_cm-1": 299, "strongest_line_percent_of_area": 46, "strongest_line_efficiency_1e-9_per_cm_per_sr": 3100, "total_efficiency_1e-9_per_cm_per_sr": 6800, "lines": [{"frequency_cm-1": 70, "symmetry": "E", "area_percent_of_strongest": 6, "kinetic_energy_and_motion": "Cd 42%, Sn 33%, P 19%"}, {"frequency_cm-1": 76, "symmetry": "B", "area_percent_of_strongest": 1, "kinetic_energy_and_motion": "Cd 58%, Sn 33%"}, {"frequency_cm-1": 107, "symmetry": "E", "area_percent_of_strongest": 29, "kinetic_energy_and_motion": "Sn 61%, P 17%, Cd 16%"}, {"frequency_cm-1": 116, "symmetry": "B", "area_percent_of_strongest": 4, "kinetic_energy_and_motion": "Sn 55%, Mg 24%, P 20%"}, {"frequency_cm-1": 195, "symmetry": "E", "area_percent_of_strongest": 20, "kinetic_energy_and_motion": "Mg 32%, Sn 27%, P 26%"}, {"frequency_cm-1": 208, "symmetry": "B", "area_percent_of_strongest": "<1", "kinetic_energy_and_motion": "Sn 41%, Mg 23%, P 21%"}, {"frequency_cm-1": 281, "symmetry": "A", "area_percent_of_strongest": 5, "kinetic_energy_and_motion": "P 100%"}, {"frequency_cm-1": 297, "symmetry": "E", "area_percent_of_strongest": 5, "kinetic_energy_and_motion": "P 74%"}, {"frequency_cm-1": 299, "symmetry": "A", "area_percent_of_strongest": 100, "kinetic_energy_and_motion": "P 100%; stretches Sn–P"}, {"frequency_cm-1": 307, "symmetry": "B", "area_percent_of_strongest": 3, "kinetic_energy_and_motion": "P 72%"}, {"frequency_cm-1": 328, "symmetry": "A", "area_percent_of_strongest": "<1", "kinetic_energy_and_motion": "P 100%; stretches Sn–P"}, {"frequency_cm-1": 335, "symmetry": "E", "area_percent_of_strongest": 23, "kinetic_energy_and_motion": "P 83%; stretches Sn–P"}, {"frequency_cm-1": 348, "symmetry": "B", "area_percent_of_strongest": 12, "kinetic_energy_and_motion": "P 87%; stretches Sn–P"}, {"frequency_cm-1": 351, "symmetry": "E", "area_percent_of_strongest": 6, "kinetic_energy_and_motion": "P 56%, Mg 40%; stretches Mg–P"}, {"frequency_cm-1": 369, "symmetry": "B", "area_percent_of_strongest": 3, "kinetic_energy_and_motion": "P 66%, Mg 33%; stretches Mg–P"}], "optical_modes_by_where_symmetry_allows_them": {"Raman": "3A", "Raman and infrared": "6B + 6E"}, "mean_electronic_permittivity": 9.16}, "ground_state": {"method": "r²SCAN+rVV10", "program": "dft", "energy_above_hull_meV_per_atom": 0, "magnetic_order": "none"}, "notes_on_the_results": {"notes": ["In the vibration at 299 cm⁻¹, with the largest move of an atom taken as 0.1 Å, the first-order changes of length include +0.06 Å for Sn–P (2.51 to 2.52 Å long), −0.06 Å for Mg–P (2.53 Å long) and −0.06 Å for Cd–P (2.57 Å long).", "For the three strongest lines, the sites with at least 15% of the kinetic energy are: P (100%) in the A line at 299 cm⁻¹; Sn2 (49%), P (17%) and Cd (16%) in the E line at 107 cm⁻¹; P (83%) in the E line at 335 cm⁻¹. An element's sites are numbered in the structure's order.", "With a least direct gap of only 1.35 eV in r²SCAN+rVV10, the Raman strengths are rough, and in our test a gap of 1.2 eV gave ZnO the wrong strongest line. They grow fast as a gap narrows, so any error in the gap shows in them, and a laser of 2.33 eV that is near the real gap, or above it, gives other strengths, by resonance.", "Polar modes are given at their transverse frequencies, with only the Raman area that is scattered within about 15 cm⁻¹ of those. Their longitudinal and oblique waves scatter at other frequencies, up to 378 cm⁻¹, and are left out of the lines, the total and the shares.", "A separate calculation of its harmonic spectrum, by frozen waves, found no imaginary mode at its own wavevectors."]}, "run_times": {"this_property": ["r²SCAN+rVV10 finite-difference Γ-point phonons with their ground state (8 atoms, 128 k-points): 80 s on 16 vCPUs (AMD EPYC).", "r²SCAN DFPT permittivity and Born charges with their ground state (8 atoms, 128 k-points, further k-points of its own for the field's response): 30 s on 16 vCPUs (AMD EPYC).", "r²SCAN DFPT Raman tensors and χ⁽²⁾ with their ground state (8 atoms, 4×4×4 k-mesh, 8×8×8 k-mesh for the density and further k-points of its own for the field's response): 5.2 min on 16 vCPUs (AMD EPYC).", "Together these used 1.9 vCPU-hours."]}}